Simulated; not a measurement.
{"material": "amorphous Zr₆₅W₁₄Cu₁₂Si₉", "family": "amorphous metals", "design": {"base": "Zr", "second": "Cu", "second_percent": 12, "third": "W", "third_percent": 14, "fourth": "Si", "fourth_percent": 9}, "nominal_atomic_percent": {"Cu": 12.0, "Si": 9.0, "W": 14.0, "Zr": 65.0}, "method": "One cell of this glass, which learned potentials quenched from the melt and DFT then relaxed. One cell's values scatter about the glass's. So fast a quench leaves more disorder than a real glass has, and the composition may really crystallise or unmix. VASP then calculated the cells in r²SCAN at one k-point, without spin. A cell counts as relaxed if no force is over 0.15 eV/Å. For the moduli, our DFT code relaxed the atoms of this cell further, to a tolerance of 0.01 eV/Å, in r²SCAN at one k-point, at VASP's volume and with spin treated as in VASP. No atom moved by more than 0.12 Å. Our DFT code then relaxed the atoms again under each of six strains, at ±1%. A cell gives no moduli if an atom then moves by over 0.15 Å. One k-point is coarse for a metal, so a finer mesh could move the moduli either way. The moduli are Voigt's averages, an upper bound. Neighbours are counted within the mean of their solid-angle shells, and their means are over the atoms. The mean bond length averages each kind of bond's median. The formation energy is from the elements' crystals and molecules, whose runs had their own cutoff and k-meshes, with no correction.", "check_against_measurements": {"summary": "Against measurements on amorphous metals, this method's mean error, and its root-mean-square error in a change, were: density 3% high and 9% (31 cases); Young's modulus 9% low and 17% (58 cases, and 2 with no value). Over amorphous materials of all sorts, they were 1% high and 2% for 50 bond lengths, and 1% high and 13% for 53 coordination numbers. No formation energy or thermal conductivity was compared. Magnetisations were compared almost only for alloys rich in Fe, Co and Ni. The spins start parallel, so a dilute alloy can keep a moment here and really be no ferromagnet, as Co₄₅Y₅₅ did, with 0.12 T. Moduli for which DFT relaxed the atoms under strain, as here, weren't compared with measurements. In those that were, a learned potential proposed how the atoms shift, which relaxes them less fully, and so gives stiffer values. So this record's method is probably further below measured moduli, on average, than that comparison shows.", "properties": {"density": {"bar": "missed, with an error in a change of 9%, against a bar of 5.5% and 80% for predicting no change", "least_change_taken_as_resolved": "10%"}, "Young's modulus": {"bar": "unchecked", "least_change_taken_as_resolved": "22%"}}}, "atoms_in_the_cell": {"Cu": 12, "Si": 9, "W": 14, "Zr": 65}, "density_g_per_cm3": 7.894, "youngs_modulus_gpa": 79.806, "mean_coordination": 12.14, "mean_bond_length_angstrom": 3.051, "formation_energy_ev_per_atom": -0.043, "bulk_modulus_gpa": 113.855, "shear_modulus_gpa": 28.849, "failures": [], "structure_from_the_learned_potential": {"cubic_cell_side_angstrom": 12.618, "positions_angstrom": {"Cu": [[12.476, 11.53, 4.134], [10.702, 11.039, 7.662], [3.924, 7.691, 2.061], [9.882, 10.026, 10.089], [11.277, 2.621, 6.22], [2.438, 9.824, 2.186], [6.685, 12.269, 9.027], [10.841, 11.685, 1.962], [10.772, 7.408, 1.405], [10.622, 11.891, 11.695], [9.876, 0.51, 6.504], [7.012, 3.549, 3.042]], "Si": [[5.161, 8.738, 10.775], [4.698, 0.116, 4.243], [6.066, 11.369, 0.978], [5.743, 4.456, 4.814], [4.237, 9.543, 5.739], [1.891, 11.36, 10.45], [9.138, 0.335, 3.21], [12.089, 3.54, 2.429], [0.348, 7.444, 8.86]], "W": [[3.808, 12.479, 1.867], [5.05, 1.459, 8.174], [5.798, 1.997, 5.53], [7.476, 1.313, 7.359], [5.074, 11.83, 6.634], [8.476, 6.55, 0.086], [4.282, 2.705, 3.614], [7.654, 7.131, 7.301], [10.886, 4.445, 4.513], [7.892, 5.88, 4.955], [1.108, 11.922, 1.87], [9.707, 2.474, 2.03], [6.367, 5.429, 11.672], [1.032, 6.14, 11.335]], "Zr": [[2.378, 11.256, 4.56], [12.462, 10.123, 9.219], [7.324, 2.31, 10.107], [2.226, 5.422, 8.998], [1.829, 4.549, 1.263], [3.682, 10.352, 12.583], [11.334, 7.745, 11.173], [7.243, 9.133, 5.36], [8.649, 5.194, 10.029], [12.018, 1.362, 0.627], [7.693, 3.481, 0.347], [6.39, 8.475, 0.562], [12.616, 0.058, 6.738], [4.449, 3.52, 10.288], [5.183, 6.927, 5.67], [8.628, 0.331, 0.34], [10.128, 10.798, 5.024], [8.086, 7.788, 2.795], [2.219, 8.182, 4.253], [5.263, 6.4, 9.151], [0.192, 10.571, 12.413], [4.429, 11.342, 9.738], [5.858, 5.726, 2.053], [5.107, 10.125, 3.204], [3.864, 6.375, 12.071], [7.888, 8.041, 10.21], [2.621, 7.882, 7.265], [5.497, 9.128, 8.068], [9.344, 5.224, 2.514], [7.116, 10.78, 11.164], [1.165, 3.324, 11.165], [10.173, 2.549, 11.264], [3.22, 5.386, 3.835], [0.17, 6.039, 6.43], [11.447, 4.975, 0.15], [8.165, 10.595, 2.505], [11.567, 1.308, 3.928], [6.562, 1.0, 2.469], [9.39, 12.593, 9.453], [9.497, 9.463, 0.094], [6.81, 4.18, 7.454], [10.365, 8.055, 8.017], [11.693, 5.073, 9.53], [3.769, 3.99, 6.77], [1.263, 7.667, 0.897], [0.62, 3.03, 7.875], [1.835, 1.751, 2.666], [2.454, 8.6, 10.275], [4.533, 3.021, 0.84], [9.85, 2.665, 8.405], [10.239, 7.531, 4.937], [2.524, 11.066, 7.637], [12.407, 0.656, 9.987], [2.84, 1.313, 5.921], [5.403, 0.663, 11.788], [2.36, 0.744, 12.257], [12.033, 9.343, 2.797], [0.019, 9.258, 6.129], [2.597, 1.297, 9.133], [8.654, 2.675, 4.977], [7.395, 12.146, 5.156], [9.735, 5.189, 6.984], [12.552, 6.168, 3.218], [0.988, 3.604, 4.822], [8.158, 10.42, 7.828]]}}, "structure_relaxed_by_dft": {"cubic_cell_side_angstrom": 12.604, "positions_angstrom": {"Cu": [[12.51, 11.513, 4.094], [10.606, 11.001, 7.649], [3.918, 7.672, 2.02], [9.815, 10.009, 10.068], [11.145, 2.48, 6.198], [2.418, 9.78, 2.083], [6.701, 12.45, 9.26], [10.87, 11.706, 1.887], [10.853, 7.373, 1.386], [10.62, 11.869, 11.751], [9.798, 0.463, 6.54], [7.015, 3.558, 3.041]], "Si": [[5.117, 8.761, 10.736], [4.789, 12.589, 4.243], [6.062, 11.369, 0.986], [5.751, 4.4, 4.821], [4.281, 9.453, 5.697], [1.917, 11.399, 10.408], [9.17, 0.334, 3.202], [12.081, 3.553, 2.426], [0.299, 7.456, 8.878]], "W": [[3.827, 12.558, 1.872], [5.028, 1.549, 8.228], [5.801, 1.915, 5.534], [7.437, 1.258, 7.379], [5.113, 11.787, 6.686], [8.528, 6.539, 0.12], [4.277, 2.562, 3.577], [7.619, 7.133, 7.375], [10.979, 4.398, 4.606], [7.849, 5.888, 4.951], [1.164, 11.976, 1.84], [9.722, 2.459, 2.042], [6.37, 5.305, 11.696], [1.185, 6.166, 11.195]], "Zr": [[2.43, 11.142, 4.449], [12.397, 10.152, 9.227], [7.198, 2.457, 10.168], [2.18, 5.343, 8.834], [1.849, 4.539, 1.169], [3.711, 10.451, 12.497], [11.376, 7.765, 11.183], [7.213, 9.027, 5.333], [8.64, 5.231, 10.031], [12.036, 1.381, 0.595], [7.818, 3.557, 0.411], [6.422, 8.431, 0.546], [0.012, 0.066, 6.75], [4.139, 3.525, 10.434], [5.074, 6.741, 5.981], [8.536, 0.385, 0.308], [10.093, 10.699, 5.011], [8.281, 7.803, 2.786], [2.215, 8.107, 4.245], [5.225, 6.273, 9.215], [0.254, 10.534, 12.362], [4.43, 11.332, 9.572], [5.97, 5.816, 2.14], [5.135, 10.026, 3.14], [3.934, 6.404, 12.099], [7.84, 8.01, 10.215], [2.559, 7.996, 7.362], [5.5, 9.011, 8.054], [9.439, 5.192, 2.586], [7.108, 10.748, 11.166], [0.947, 3.293, 11.138], [10.152, 2.548, 11.302], [3.25, 5.319, 3.736], [0.292, 6.099, 6.399], [11.366, 4.973, 0.141], [8.172, 10.595, 2.515], [11.615, 1.267, 3.903], [6.585, 1.0, 2.478], [9.433, 0.022, 9.485], [9.469, 9.4, 0.088], [6.809, 4.15, 7.444], [10.31, 8.138, 7.995], [11.633, 5.105, 9.634], [3.798, 3.841, 6.727], [1.273, 7.605, 0.868], [0.349, 3.094, 7.885], [1.77, 1.876, 2.548], [2.386, 8.656, 10.293], [4.66, 3.084, 0.841], [9.665, 2.756, 8.386], [10.29, 7.516, 4.978], [2.448, 11.013, 7.576], [12.408, 0.652, 9.972], [2.825, 1.203, 5.757], [5.371, 0.646, 11.741], [2.409, 0.887, 12.155], [12.044, 9.308, 2.771], [0.004, 9.314, 6.038], [2.496, 1.35, 8.855], [8.59, 2.726, 5.011], [7.422, 12.122, 5.125], [9.744, 5.248, 7.002], [0.01, 6.147, 3.234], [1.035, 3.574, 4.879], [7.976, 10.524, 7.823]]}}, "run_times": ["tight r²SCAN relaxation in our DFT code, 6 runs (100 atoms): 65 to 210 s each on 16 vCPUs (AMD EPYC, Intel Xeon).", "r²SCAN relaxations in our DFT code at a strain of each sign, 26 runs (100 atoms): 64 to 190 s each on 16 vCPUs (AMD EPYC, Intel Xeon)."]}